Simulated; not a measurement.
{"material": "amorphous SiO₂/largely crystalline HfO₂ with an oxide layer of 50% Cs and 50% Sc", "family": "dipole layers between amorphous silica and largely crystalline hafnia", "design": {"dopant": "Cs", "codopant": "Sc", "share": 50}, "added_cations_1e14_per_cm2": {"Cs": 3.63, "Sc": 3.63}, "method": "Learned potentials made this structure. NEP89 quenched the two films, and PET-MAD relaxed them, and then, with every mass set to 25 u, melted the middle of the stack at 5000 K, held it at 3200 K for 4.5 ps, cooled it to 1400 K in 9 ps and then to 100 K, and relaxed it. r²SCAN at 500 eV (PAW, Γ point, dipole correction) then relaxed it for up to 12 steps, towards 0.12 eV/Å. Atoms tagged 0 stayed where the potentials put them, and those tagged 2 moved as one body. The undoped stacks' and crystalline oxides' values were calculated beforehand in the DFT code, with the same PAW files. A threshold shift is the vacuum step of a blank, which is the same stack with a layer of HfO₂, less this stack's.", "check_against_measurements": "This method missed its check: for six elements, differences between mean shifts were 0.32 V off, where 0.25 was allowed and predicting no change gives 0.44. That supports a large change's direction, and not its size. The other quantities are unchecked. No measured shift was compared for Cs. Measured with Sc alone, in other stacks: −0.05 V for a whole film of its oxide, with fixed charge taken out (Adachi et al., ECS Transactions 11(4), 157, 2007).", "limits": "There is no silicon channel, gate metal or fixed charge, and the layer was put at the interface by hand. The potentials have no explicit long-range electrostatics. PET-MAD's energies favour large dipoles more than r²SCAN's do, so it probably exaggerates differences between layers. The slab's free faces can set its gap. The melt's height is fixed by an assumed volume for each oxide, which the added thickness mostly repeats.", "note": "This is one small glass. Its step scatters from glass to glass by 0.6 to 1.2 V, depending on the layer, so only the mean of many is a prediction. A state's shares are as the DFT code divides it among the atoms, and another division would give other shares.", "zero_of_the_shifts": "The blank only adds HfO₂ to HfO₂, which should shift nothing, yet its vacuum step lies 0.26 ± 0.05 V from that of the stack with no layer, for an unknown cause. So the zero of these shifts is unsure by about that much, and those from the blank were mostly more negative than the measured ones.", "threshold_shift_of_all_cells_V": {"mean": -1.004, "standard_error": 0.094, "cells": 127, "mean_from_the_stack_with_no_layer": -0.738}, "r2SCAN": {"vacuum_step_hafnia_less_silica_eV": -2.133, "slab_gap_eV": 3.324, "highest_filled_state_shares": {"O": 0.96, "Si": 0.03, "Hf": 0.0, "Sc": 0.0, "Cs": 0.0}, "lowest_empty_state_shares": {"O": 0.4, "Si": 0.0, "Hf": 0.6, "Sc": 0.0, "Cs": 0.0}, "threshold_shift_V": 0.838, "largest_force_left_eV_per_angstrom": 0.108, "dopants": {"Cs": {"effective_coordination_number": 6.27, "oxygen_bond_angstrom": 3.148, "share_of_its_oxygens_on_Si": 0.74, "share_of_its_oxygens_on_Hf": 0.33}, "Sc": {"effective_coordination_number": 4.82, "oxygen_bond_angstrom": 2.054, "share_of_its_oxygens_on_Si": 0.41, "share_of_its_oxygens_on_Hf": 0.59}}, "Si_O_Si_bridges": 43, "oxygens_on_one_Si": 11, "O_O_bonds": 0}, "structure_from_the_learned_potentials": {"cell_angstrom": [10.5, 10.5, 30.0], "elements": "O O Si O O O O Si O O O Si O O O Si O Si Si O O O O O O O Si O Si Si O O O Si O O Si O Si O Si O O O O Si O O Si O Si O O O O Si O O Si O O Si Si O O Si Si O Si Si O O O O Hf O O O O O O O O O Hf Hf O Hf Hf O O Hf O Hf O O O Hf O Hf Hf O O O O O O Hf Hf O O O Hf Hf O O Hf O Hf O O Hf O O O Hf O O O O Hf Hf O Hf O O O Hf O O O O Hf Hf Sc O Cs Cs Sc Cs O O O O Sc O O O Cs Sc", "tags": "1000100110000110010010110010011010101111100110011111001110000100111100112212111222122212111221121121212122212211121212112222122111122211211121211111111111111111", "positions_angstrom": [[6.493, 8.931, 10.149], [10.329, 9.98, 5.658], [3.38, 1.358, 6.361], [6.757, 5.049, 8.555], [10.016, 8.169, 12.35], [6.169, 8.656, 5.857], [4.841, 9.188, 8.04], [3.632, 8.727, 12.053], [6.626, 6.155, 13.457], [3.032, 5.545, 5.432], [8.821, 7.913, 5.734], [7.364, 7.682, 6.401], [7.902, 3.769, 6.586], [8.505, 6.993, 9.979], [2.628, 1.59, 10.164], [0.332, 0.782, 6.476], [10.494, 8.426, 7.766], [4.173, 1.92, 9.475], [10.331, 9.633, 8.855], [9.469, 2.91, 8.582], [7.406, 5.957, 15.923], [4.723, 3.605, 9.182], [6.432, 6.034, 10.834], [5.369, 0.747, 9.522], [10.488, 4.592, 6.878], [1.016, 7.548, 5.467], [10.037, 3.754, 9.847], [3.54, 8.05, 6.095], [9.413, 3.357, 7.021], [5.62, 6.191, 12.193], [0.29, 2.835, 10.946], [0.295, 0.471, 8.079], [2.658, 4.037, 10.948], [10.304, 8.426, 6.136], [4.676, 4.894, 12.08], [1.853, 0.997, 6.04], [0.784, 9.004, 11.743], [4.695, 7.504, 12.384], [4.303, 3.872, 10.838], [2.971, 2.723, 16.983], [1.932, 2.578, 11.232], [9.912, 2.078, 6.154], [6.963, 6.157, 6.097], [8.678, 4.478, 10.428], [0.65, 4.816, 9.318], [3.625, 4.202, 6.199], [1.872, 6.428, 7.598], [2.128, 8.078, 11.96], [7.834, 8.376, 9.441], [3.979, 9.252, 10.567], [7.624, 5.6, 9.853], [0.696, 9.283, 10.156], [3.558, 1.579, 7.968], [3.666, 2.724, 5.509], [4.733, 2.379, 11.23], [5.148, 9.66, 9.54], [3.618, 9.83, 13.223], [4.324, 0.111, 5.894], [2.386, 6.914, 6.114], [5.187, 4.408, 6.566], [7.48, 7.823, 8.0], [9.752, 8.174, 13.974], [4.714, 9.126, 6.438], [2.556, 3.998, 7.422], [0.819, 10.367, 12.578], [1.633, 1.835, 16.613], [7.889, 5.693, 14.379], [0.773, 2.418, 15.356], [6.7, 4.818, 6.943], [1.29, 4.928, 7.834], [2.1, 2.251, 12.796], [8.797, 9.674, 9.397], [6.371, 5.778, 24.503], [1.121, 8.532, 22.742], [2.713, 3.456, 18.863], [1.112, 5.804, 22.551], [8.357, 4.862, 18.861], [2.947, 1.839, 20.032], [9.803, 4.611, 20.889], [4.624, 8.533, 22.731], [4.623, 0.558, 22.546], [6.371, 0.527, 24.498], [6.653, 9.316, 16.952], [2.868, 5.779, 24.497], [9.873, 9.651, 23.04], [8.119, 1.814, 24.136], [2.823, 4.577, 20.917], [8.12, 7.063, 24.133], [1.125, 0.574, 20.39], [4.289, 4.624, 18.768], [0.867, 2.024, 18.105], [4.621, 1.816, 24.129], [4.619, 3.282, 22.74], [4.716, 0.768, 20.504], [10.011, 7.155, 20.366], [9.87, 8.216, 24.568], [4.638, 10.108, 18.83], [8.162, 1.015, 20.357], [6.368, 8.219, 24.555], [8.831, 6.069, 17.323], [4.62, 7.068, 24.124], [8.113, 10.021, 19.064], [6.368, 2.968, 24.564], [6.369, 5.19, 20.85], [1.116, 3.279, 22.74], [9.868, 5.774, 24.503], [8.126, 8.528, 22.742], [8.239, 10.191, 16.145], [9.866, 4.398, 23.033], [9.867, 2.966, 24.56], [6.28, 9.784, 20.882], [1.233, 9.608, 18.959], [8.231, 5.995, 20.475], [2.867, 4.4, 23.033], [9.938, 9.943, 20.885], [2.874, 8.218, 24.554], [3.137, 8.674, 19.124], [9.874, 0.526, 24.512], [9.812, 3.331, 18.929], [2.901, 9.917, 20.929], [2.868, 2.968, 24.56], [2.874, 9.651, 23.029], [8.126, 0.552, 22.555], [4.622, 5.803, 22.547], [7.828, 7.362, 18.917], [1.119, 1.815, 24.132], [2.875, 0.527, 24.497], [6.302, 1.882, 20.418], [2.743, 8.145, 17.314], [2.651, 7.068, 20.248], [4.496, 5.801, 20.341], [6.37, 4.4, 23.034], [8.117, 3.275, 22.74], [1.117, 7.065, 24.132], [9.656, 4.265, 16.876], [10.256, 7.393, 17.506], [8.118, 5.803, 22.551], [1.063, 5.888, 20.498], [1.996, 0.337, 16.032], [8.6, 9.219, 14.446], [1.116, 0.556, 22.551], [1.086, 4.639, 18.906], [6.377, 9.651, 23.029], [6.409, 8.935, 18.912], [9.376, 3.006, 15.372], [9.86, 9.937, 17.133], [6.056, 3.109, 17.077], [1.532, 5.304, 13.447], [2.112, 0.581, 13.806], [4.786, 7.82, 15.423], [10.112, 1.971, 20.476], [9.204, 6.65, 14.244], [0.637, 8.368, 14.773], [8.109, 1.537, 15.566], [1.075, 8.964, 16.628], [4.989, 7.511, 19.346], [8.389, 4.196, 14.105], [8.317, 2.135, 18.679], [7.527, 1.367, 11.762], [9.746, 8.785, 19.062]]}, "structure_after_r2SCAN": {"cell_angstrom": [10.5, 10.5, 30.0], "elements": "O O Si O O O O Si O O O Si O O O Si O Si Si O O O O O O O Si O Si Si O O O Si O O Si O Si O Si O O O O Si O O Si O Si O O O O Si O O Si O O Si Si O O Si Si O Si Si O O O O Hf O O O O O O O O O Hf Hf O Hf Hf O O Hf O Hf O O O Hf O Hf Hf O O O O O O Hf Hf O O O Hf Hf O O Hf O Hf O O Hf O O O Hf O O O O Hf Hf O Hf O O O Hf O O O O Hf Hf Sc O Cs Cs Sc Cs O O O O Sc O O O Cs Sc", "tags": "1000100110000110010010110010011010101111100110011111001110000100111100112212111222122212111221121121212122212211121212112222122111122211211121211111111111111111", "positions_angstrom": [[6.497, 8.928, 10.144], [10.329, 9.98, 5.658], [3.38, 1.358, 6.361], [6.757, 5.049, 8.555], [10.027, 8.019, 12.223], [6.169, 8.656, 5.857], [4.841, 9.188, 8.04], [3.641, 8.724, 12.056], [6.502, 5.894, 13.448], [3.032, 5.545, 5.432], [8.821, 7.913, 5.734], [7.364, 7.682, 6.401], [7.902, 3.769, 6.586], [8.514, 6.986, 9.963], [2.626, 1.528, 10.159], [0.332, 0.782, 6.476], [10.494, 8.426, 7.766], [4.164, 1.902, 9.474], [10.331, 9.633, 8.855], [9.469, 2.91, 8.582], [7.474, 5.732, 15.802], [4.723, 3.605, 9.182], [6.448, 6.037, 10.836], [5.371, 0.744, 9.528], [10.488, 4.592, 6.878], [1.016, 7.548, 5.467], [10.029, 3.753, 9.843], [3.54, 8.05, 6.095], [9.413, 3.357, 7.021], [5.579, 6.166, 12.152], [0.255, 2.786, 10.919], [0.295, 0.471, 8.079], [2.591, 3.976, 10.896], [10.304, 8.426, 6.136], [4.537, 4.966, 11.96], [1.853, 0.997, 6.04], [0.784, 8.929, 11.727], [4.745, 7.531, 12.4], [4.237, 3.865, 10.789], [2.877, 2.29, 16.968], [1.891, 2.514, 11.202], [9.912, 2.078, 6.154], [6.963, 6.157, 6.097], [8.675, 4.474, 10.435], [0.638, 4.816, 9.315], [3.625, 4.202, 6.199], [1.872, 6.428, 7.598], [2.155, 8.04, 11.934], [7.839, 8.37, 9.438], [3.992, 9.256, 10.575], [7.63, 5.598, 9.845], [0.71, 9.309, 10.159], [3.558, 1.579, 7.968], [3.666, 2.724, 5.509], [4.699, 2.397, 11.238], [5.153, 9.654, 9.54], [3.582, 9.809, 13.236], [4.324, 0.111, 5.894], [2.386, 6.914, 6.114], [5.187, 4.408, 6.566], [7.48, 7.823, 8.0], [9.674, 7.81, 13.806], [4.714, 9.126, 6.438], [2.556, 3.998, 7.422], [0.75, 10.23, 12.661], [1.547, 1.394, 16.607], [7.833, 5.382, 14.24], [0.754, 1.974, 15.295], [6.7, 4.818, 6.943], [1.29, 4.928, 7.834], [2.037, 2.192, 12.768], [8.8, 9.671, 9.397], [6.242, 5.398, 24.42], [0.992, 8.152, 22.66], [2.609, 3.07, 18.822], [0.983, 5.424, 22.468], [8.258, 4.447, 18.778], [2.824, 1.446, 19.987], [9.678, 4.214, 20.815], [4.496, 8.154, 22.648], [4.494, 0.179, 22.463], [6.242, 0.148, 24.416], [6.555, 9.002, 16.876], [2.739, 5.4, 24.414], [9.744, 9.272, 22.957], [7.99, 1.435, 24.053], [2.697, 4.182, 20.831], [7.99, 6.684, 24.05], [1.007, 0.175, 20.297], [4.191, 4.217, 18.692], [0.742, 1.575, 18.064], [4.492, 1.437, 24.047], [4.49, 2.903, 22.658], [4.588, 0.359, 20.42], [9.879, 6.75, 20.305], [9.741, 7.837, 24.485], [4.518, 9.703, 18.74], [8.032, 0.614, 20.289], [6.239, 7.839, 24.472], [8.792, 5.662, 17.267], [4.491, 6.689, 24.042], [7.999, 9.602, 19.032], [6.239, 2.589, 24.481], [6.245, 4.794, 20.771], [0.987, 2.9, 22.657], [9.739, 5.395, 24.42], [7.998, 8.149, 22.66], [8.147, 9.793, 16.002], [9.737, 4.019, 22.95], [9.738, 2.587, 24.478], [6.139, 9.379, 20.802], [1.119, 9.205, 18.87], [8.106, 5.586, 20.381], [2.738, 4.02, 22.95], [9.835, 9.543, 20.806], [2.745, 7.838, 24.471], [3.021, 8.265, 19.037], [9.745, 0.146, 24.429], [9.684, 2.902, 18.852], [2.776, 9.514, 20.845], [2.739, 2.588, 24.477], [2.744, 9.271, 22.946], [7.997, 0.173, 22.472], [4.493, 5.424, 22.464], [7.726, 6.956, 18.807], [0.99, 1.435, 24.049], [2.746, 0.147, 24.414], [6.169, 1.479, 20.35], [2.634, 7.69, 17.247], [2.53, 6.659, 20.159], [4.378, 5.409, 20.25], [6.242, 4.02, 22.952], [7.988, 2.896, 22.657], [0.988, 6.686, 24.049], [9.551, 3.827, 16.782], [10.235, 6.937, 17.489], [7.989, 5.423, 22.468], [0.932, 5.49, 20.412], [1.909, -0.092, 16.038], [8.482, 8.778, 14.338], [0.987, 0.177, 22.468], [0.96, 4.222, 18.832], [6.248, 9.272, 22.946], [6.297, 8.548, 18.813], [9.346, 2.644, 15.208], [9.705, 9.439, 17.038], [5.969, 2.702, 16.92], [1.662, 5.242, 13.423], [2.04, 0.535, 13.82], [4.694, 7.507, 15.379], [9.981, 1.569, 20.41], [9.144, 6.256, 13.85], [0.507, 7.906, 14.704], [8.126, 1.161, 15.455], [0.972, 8.529, 16.54], [4.883, 7.105, 19.257], [8.227, 3.841, 14.045], [8.182, 1.721, 18.605], [7.462, 1.414, 11.675], [9.634, 8.377, 18.991]]}, "run_times": ["melt and quench of 2 cells with the learned potential PET-MAD, 64 runs (160 atoms): 2,066 to 4,854 s each on 4 vCPUs (AMD EPYC, Intel Xeon).", "r²SCAN relaxation, 127 runs (160 atoms): 124 to 1,353 s each on 16 vCPUs (AMD EPYC, Intel Xeon).", "HSE06 single point, 4 runs (160 atoms): 469 to 1,361 s each on 16 vCPUs (AMD EPYC, Intel Xeon)."]}